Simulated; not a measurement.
{"formula": "Ga3AlAs4", "space_group": "P-43m", "property": "a dopant's or impurity's charge states, levels and formation energy", "of": {"defect": "Ta on Ga's site"}, "series": ["Guests on Ga's site in Ga3AlAs4 (P-43m)", "Ta on Ga's site in different crystals"], "results": {"r²SCAN": {"method": {"name": "r²SCAN supercell at one k-point, searched from several starting structures in PBEsol, corrected for its size, and set against HSE06's band edges, with the energies of the states that are stable or nearly so from a larger supercell of 96 atoms at four k-points", "program": "VASP 6.6.1 for the supercells and the alignment of the band edges, and our DFT code for the host's permittivities, gap in HSE06 and competing phases, with our own scripts for the search, the relaxations and the size correction", "known_error": "As it's run here, against 33 measured levels of 4d and 5d metals on a site (21 in Si or Ge), this method was 0.18 eV off on average, or 14% of the gap (35% at worst), and mostly too high, where guessing mid-gap is 26% off. Any that it didn't find in the gap (5) count as at its edge. That passed our mark. The tests of the method as it's run here weren't blind: the calculation, and our rules for which values count, were refined after results on those cases had been seen, though nothing was fitted to them. Formation energies were checked only for 8 interstitial 3d metals in Si, and were 0.43 eV (16%) from measured ones on average, and mostly too low.", "formation_energies": "They are VASP's, all shifted by under 0.01 eV, which is our DFT code's difference from it on single points at a charge of 0, each with its own elements. That is because VASP's PAW files here are lighter."}, "values": {"host_band_gap_in_HSE06_eV": 1.67, "stable_charges": [2, 1, 0], "transition_levels": [{"charges": "+2/+1", "above_valence_band_eV": 0.25, "below_conduction_band_eV": 1.42}, {"charges": "+1/0", "above_valence_band_eV": 0.72, "below_conduction_band_eV": 0.95}], "formation_energy_with_fermi_level_at_valence_band_top_eV": {"+2": 1.71, "+1": 1.96, "0": 2.68, "-1": 4.59, "-2": 6.63}, "formation_energy_with_fermi_level_in_mid_gap_eV": 2.68, "growth_for_these_energies": {"favours_the_defect": "most", "chemical_potentials_from_elements_at_0_K_eV": {"Ta": -0.51, "Ga": -0.14}, "in_equilibrium_with": ["solid GaAs from the Materials Project", "solid TaAs from the Materials Project"]}, "unpaired_electrons": {"+2": 0, "+1": 1, "0": 2}, "capture_of_a_carrier": {"check_of_the_relaxation_energy": {"method": "r²SCAN in VASP, on its own structures, corrected for each cell's size", "in_the_first_supercell_at_one_k_point_eV": 0.1, "in_96_atoms_with_four_k_points_eV": 0.1}, "charge_before": 1, "captures": "electron", "zero_phonon_line_eV": 0.95, "relaxation_energy_eV": 0.1, "mean_phonon_energy_meV": null, "huang_rhys_factor": null, "classical_barrier_to_nonradiative_capture_eV": null, "emission_peak_if_radiative_eV": 0.86, "emission_width_at_300_K_eV": 0.17}}, "bader_charges": {"method": "Bader's partition of r²SCAN's density in our DFT code, on VASP's structures and spins, in units of e. They are usually much smaller than formal charges.", "by_the_cell's_charge": {"+2": {"guest": 1.6, "atom_that_it_replaces": 0.77, "nearest_neighbours": [{"element": "As", "count": 4, "mean_charge": -1.15, "in_the_perfect_crystal": -1.1}]}, "+1": {"guest": 1.47, "atom_that_it_replaces": 0.77, "nearest_neighbours": [{"element": "As", "count": 4, "mean_charge": -1.19, "in_the_perfect_crystal": -1.1}]}, "0": {"guest": 1.29, "atom_that_it_replaces": 0.77, "nearest_neighbours": [{"element": "As", "count": 4, "mean_charge": -1.23, "in_the_perfect_crystal": -1.1}]}}}, "second_code": {"method": "Our DFT code repeated the stable states in r²SCAN as single points on VASP's structures and spins, with its own PAW files and its own energies of the elements. It then searched each for a lower electronic state, with the spin free and the atoms held. The structures, the band edges, any change in a larger supercell and any hydrogen-like estimate are taken from the first calculation, so those aren't checked.", "levels_above_valence_band": {"(+2/+1)": {"VASP_eV": 0.25, "dft_eV": 0.25, "difference_as_percent_of_the_gap": -0.4}, "(+1/0)": {"VASP_eV": 0.72, "dft_eV": 0.72, "difference_as_percent_of_the_gap": -0.2}}, "formation_energy_from_the_elements_in_mid_gap": {"VASP_eV": 2.32, "dft_eV": 2.32, "difference_as_percent": 0.0}, "search_by_charge": {"+2": "It found no state more than 0.05 eV lower.", "+1": "It found no state more than 0.05 eV lower.", "0": "It found no state more than 0.05 eV lower."}}, "g0w0": {"method": "Our DFT code ran G₀W₀ from r²SCAN, without spin–orbit coupling, on the host's own cell, with a k-mesh of 3×3×3, and on the defect's closed shells, with the supercell's 48 sites and one k-point. A closed shell's quasiparticle gives the level with the atoms held, and our own code corrects that for the cell's size, taking its charge as a point. VASP's energy of the relaxation that follows is added where an electron leaves, and subtracted where one arrives. A level that takes several electrons at once is the mean of its steps. These levels weren't converged in the cell's size or checked against measurements, and a d or f level can depend strongly on the functional from which G₀W₀ starts.", "host's_gap_eV": 1.77, "levels": {"(+2/+1)": {"r²SCAN's_level_as_percent_of_HSE06's_gap": 15, "G₀W₀'s_level_above_its_valence_band_eV": 0.42, "as_percent_of_its_gap": 24, "steps": [{"from_charge": 2, "to_charge": 1, "G₀W₀'s_level_with_the_atoms_held_eV": 0.5, "r²SCAN's_relaxation_energy_eV": 0.09, "change_in_a_larger_supercell_eV": 0.02}]}}}}, "HSE06": {"method": {"name": "HSE06 supercell at one k-point, with the atoms relaxed from where r²SCAN left them after a search in PBEsol, and corrected for its size, with r²SCAN's changes of energy in a larger supercell of 96 atoms at four k-points", "program": "Our DFT code, after the semilocal runs in VASP 6.6.1, with our own scripts for the search, the relaxations and the size correction", "known_error": "As it's run here, against 33 measured levels of 4d and 5d metals on a site (21 in Si or Ge), this method was 0.12 eV off on average, or 10% of the gap (32% at worst), and mostly too high, where guessing mid-gap is 26% off. Any that it didn't find in the gap (6) count as at its edge. That passed our mark. The tests of the method as it's run here weren't blind: the calculation, and our rules for which values count, were refined after results on those cases had been seen, though nothing was fitted to them."}, "values": {"host_band_gap_eV": 1.67, "stable_charges": [2, 1, 0], "transition_levels": [{"charges": "+2/+1", "above_valence_band_eV": 0.19, "below_conduction_band_eV": 1.48}, {"charges": "+1/0", "above_valence_band_eV": 0.72, "below_conduction_band_eV": 0.95}], "capture_of_a_carrier": {"check_of_the_relaxation_energy": {"method": "r²SCAN in VASP, on its own structures, corrected for each cell's size", "in_the_first_supercell_at_one_k_point_eV": 0.1, "in_96_atoms_with_four_k_points_eV": 0.1}, "charge_before": 1, "captures": "electron", "zero_phonon_line_eV": 0.95, "relaxation_energy_eV": 0.1, "mean_phonon_energy_meV": null, "huang_rhys_factor": null, "classical_barrier_to_nonradiative_capture_eV": null, "emission_peak_if_radiative_eV": 0.85, "emission_width_at_300_K_eV": 0.17}}}, "DD-RSH-CAM": {"method": {"name": "DD-RSH-CAM supercell at one k-point, with the atoms relaxed from where r²SCAN left them after a search in PBEsol, and corrected for its size, with r²SCAN's changes of energy in a larger supercell of 96 atoms at four k-points", "program": "Our DFT code, after the semilocal runs in VASP 6.6.1, with our own scripts for the search, the relaxations and the size correction", "known_error": "As it's run here, against 31 measured levels of 4d and 5d metals on a site (21 in Si or Ge), this method was 0.17 eV off on average, or 13% of the gap (32% at worst), and mostly too high, where guessing mid-gap is 25% off. Any that it didn't find in the gap (6) count as at its edge. That passed our mark. It gave no value for 2 more. The tests of the method as it's run here weren't blind: the calculation, and our rules for which values count, were refined after results on those cases had been seen, though nothing was fitted to them."}, "values": {"host_band_gap_eV": 1.89, "stable_charges": [2, 1, 0], "transition_levels": [{"charges": "+2/+1", "above_valence_band_eV": 0.22, "below_conduction_band_eV": 1.67}, {"charges": "+1/0", "above_valence_band_eV": 0.72, "below_conduction_band_eV": 1.17}], "capture_of_a_carrier": {"check_of_the_relaxation_energy": {"method": "r²SCAN in VASP, on its own structures, corrected for each cell's size", "in_the_first_supercell_at_one_k_point_eV": 0.1, "in_96_atoms_with_four_k_points_eV": 0.1}, "charge_before": 1, "captures": "electron", "zero_phonon_line_eV": 1.17, "relaxation_energy_eV": 0.11, "mean_phonon_energy_meV": 30, "huang_rhys_factor": 3.6, "classical_barrier_to_nonradiative_capture_eV": 2.57, "emission_peak_if_radiative_eV": 1.06, "emission_width_at_300_K_eV": 0.19}}}}, "agreement": "The functionals r²SCAN, HSE06 and DD-RSH-CAM agree that this defect can turn positive (a donor level), and that it is stable at a charge of +2, +1 and 0. A level counts here however deep it is, and needn't dope the crystal. Of the levels that can be compared, (+1/0) differs most: r²SCAN, HSE06 and DD-RSH-CAM put it 43%, 43% and 38% of the way up their gaps, and differ by 5% of the gap. These results aren't independent: the hybrids start from r²SCAN's structures and spins, or from each other's, and try no other charge, and r²SCAN takes HSE06's band edges.", "formation_energy_from_the_elements_in_mid_gap": {"about": "The guest comes from its element at 0 K, and any atom that it replaces returns to its own, so no compound limits their chemical potentials. The Fermi level is in the middle of HSE06's gap, and each method has its own lowest charge there. The elements have r²SCAN's structures and magnetic orders in each method, but for weak moments and moves worth under 0.05 eV, and any change that r²SCAN found in a larger supercell is added in each. Unless it's noted otherwise, the r²SCAN and rev-vdW-DF2 values are VASP's, shifted by our DFT code's difference from it on single points in r²SCAN. The HSE06 value comes from the same code and supercells as its levels, with no dispersion forces. The rev-vdW-DF2 value comes from single points in VASP on r²SCAN's structures and spins, at each charge within 0.5 eV of the lowest in r²SCAN. HSE06's and rev-vdW-DF2's formation energies haven't been checked against measurements. The charge in mid-gap is 0 in r²SCAN, 0 in HSE06, +1 in rev-vdW-DF2. HSE06's value rests on elemental Ta, and a hybrid is poorly suited to a metal with partly filled d bands.", "r²SCAN": {"program": "VASP, shifted towards our DFT code", "charge": 0, "energy_eV": 2.32}, "HSE06": {"program": "our DFT code", "charge": 0, "energy_eV": 2.4, "by_charge_with_fermi_level_at_valence_band_top_eV": {"+2": 1.48, "+1": 1.67, "0": 2.4}}, "rev-vdW-DF2": {"program": "VASP, shifted towards our DFT code", "charge": 1, "energy_eV": 2.67}, "agreement": {"on_the_sign": "they agree", "spread_eV": 0.35, "spread_as_percent_of_the_mean_size": 14}}, "explaining_quantities": {"about": "These are for the first supercell, and the charges that came out stable, except those whose energy is only an estimate. Each functional relaxes from the last one's structure, and stops once it's predicted to gain under 8 meV more (16 in r²SCAN, after its first step), so distances may be a few hundredths of an Å off its own minimum, or still the last one's. One k-point can split bonds that should be equal, by as much as 6% for a soft centre in a narrow gap, and so a splitting of that size doesn't show a real distortion. A guest's move off its site may be false too. Orbitals are Kohn–Sham ones at the supercell's one k-point, which misses the band edges, and count from that functional's own valence-band top with no correction for the cell's charge, so they aren't transition levels. The nearest atoms needn't all be bonded.", "host_band_edges_on_r²SCAN's_structure_with_the_mean_potentials_aligned": {"r²SCAN": {"valence_band_top_eV": 0.0, "conduction_band_bottom_eV": 1.28}, "HSE06": {"valence_band_top_eV": -0.18, "conduction_band_bottom_eV": 1.49}}, "host_static_permittivity_in_r²SCAN_principal_values": [12.6, 12.6, 12.6], "r²SCAN": {"moments_and_shares": "within VASP's atomic spheres", "nearest_atoms_of_the_replaced_atom_Å": {"As": [2.46, 2.46, 2.46, 2.46]}, "by_charge": {"+2": {"no_atom_moved_in_this_functional": true, "nearest_atoms_Å": {"As": [2.47, 2.47, 2.48, 2.48]}, "guest_off_its_site_Å": 0.03, "largest_move_of_a_host_atom_Å": 0.09, "the_cell's_moment_μB": 0, "highest_filled_orbital": {"eV": -0.77, "percent_on_the_guest": 2}, "lowest_empty_orbital": {"eV": 0.55, "percent_on_the_guest": 63}}, "+1": {"nearest_atoms_Å": {"As": [2.52, 2.52, 2.52, 2.52]}, "guest_off_its_site_Å": 0.02, "largest_move_of_a_host_atom_Å": 0.08, "the_cell's_moment_μB": 1, "moment_on_the_guest_μB": 0.64, "highest_filled_orbital": {"eV": 0.25, "percent_on_the_guest": 64}, "lowest_empty_orbital": {"eV": 0.75, "percent_on_the_guest": 71}}, "0": {"nearest_atoms_Å": {"As": [2.54, 2.54, 2.54, 2.54]}, "guest_off_its_site_Å": 0.01, "largest_move_of_a_host_atom_Å": 0.09, "the_cell's_moment_μB": 2, "moment_on_the_guest_μB": 1.19, "highest_filled_orbital": {"eV": 0.59, "percent_on_the_guest": 71}, "lowest_empty_orbital": {"eV": 1.72, "percent_on_the_guest": 38}}}}, "HSE06": {"moments_and_shares": "Hirshfeld's and Voronoi's, in our DFT code", "nearest_atoms_of_the_replaced_atom_Å": {"As": [2.46, 2.46, 2.46, 2.46]}, "by_charge": {"+2": {"nearest_atoms_Å": {"As": [2.49, 2.49, 2.49, 2.49]}, "guest_off_its_site_Å": 0.02, "largest_move_of_a_host_atom_Å": 0.09, "the_cell's_moment_μB": 0, "highest_filled_orbital": {"eV": -0.82, "percent_on_the_guest": 1}, "lowest_empty_orbital": {"eV": 0.95, "percent_on_the_guest": 50}}, "+1": {"nearest_atoms_Å": {"As": [2.5, 2.5, 2.5, 2.5]}, "guest_off_its_site_Å": 0.02, "largest_move_of_a_host_atom_Å": 0.07, "the_cell's_moment_μB": 1, "moment_on_the_guest_μB": 0.75, "highest_filled_orbital": {"eV": 0.12, "percent_on_the_guest": 47}, "lowest_empty_orbital": {"eV": 1.22, "percent_on_the_guest": 53}}, "0": {"nearest_atoms_Å": {"As": [2.52, 2.52, 2.53, 2.53]}, "guest_off_its_site_Å": 0.01, "largest_move_of_a_host_atom_Å": 0.07, "the_cell's_moment_μB": 2, "moment_on_the_guest_μB": 1.43, "highest_filled_orbital": {"eV": 0.49, "percent_on_the_guest": 54}, "lowest_empty_orbital": {"eV": 2.06, "percent_on_the_guest": 25}}}}, "DD-RSH-CAM": {"moments_and_shares": "Hirshfeld's and Voronoi's, in our DFT code", "nearest_atoms_of_the_replaced_atom_Å": {"As": [2.46, 2.46, 2.46, 2.46]}, "by_charge": {"+2": {"no_atom_moved_in_this_functional": true, "nearest_atoms_Å": {"As": [2.48, 2.48, 2.48, 2.48]}, "guest_off_its_site_Å": 0.03, "largest_move_of_a_host_atom_Å": 0.09, "the_cell's_moment_μB": 0, "highest_filled_orbital": {"eV": -0.8, "percent_on_the_guest": 1}, "lowest_empty_orbital": {"eV": 1.02, "percent_on_the_guest": 48}}, "+1": {"nearest_atoms_Å": {"As": [2.5, 2.5, 2.5, 2.5]}, "guest_off_its_site_Å": 0.02, "largest_move_of_a_host_atom_Å": 0.07, "the_cell's_moment_μB": 1, "moment_on_the_guest_μB": 0.75, "highest_filled_orbital": {"eV": 0.1, "percent_on_the_guest": 46}, "lowest_empty_orbital": {"eV": 1.26, "percent_on_the_guest": 52}}, "0": {"nearest_atoms_Å": {"As": [2.52, 2.52, 2.52, 2.52]}, "guest_off_its_site_Å": 0.01, "largest_move_of_a_host_atom_Å": 0.07, "the_cell's_moment_μB": 2, "moment_on_the_guest_μB": 1.43, "highest_filled_orbital": {"eV": 0.43, "percent_on_the_guest": 53}, "lowest_empty_orbital": {"eV": 2.12, "percent_on_the_guest": 23}}}}}, "structure": {"host": {"relaxed_in": "r²SCAN", "relaxed_by": "our DFT code", "cell": {"a": 5.671}, "sites": [["Ga", "3c", 0, 0.5, 0.5], ["Al", "1a", 0, 0, 0], ["As", "4e", 0.2498, 0.2498, 0.2498]], "starting_structure": "an ordered model of a disordered alloy, made by putting other elements into a structure from the Materials Project or the Crystallography Open Database and relaxing it with the learned potential PET-OMat"}, "defect_in_r²SCAN": {"supercell_vectors_Å": [[-5.671, -5.671, 5.671], [-5.671, 5.671, 5.671], [-5.671, 0.0, -11.342]], "the_16_nearest_atoms_from_the_guest_by_charge_Å": {"+2": [["As", 1.42, -1.44, -1.42], ["As", -1.43, -1.45, 1.41], ["As", -1.45, 1.4, -1.45], ["As", 1.45, 1.41, 1.43], ["Al", -0.02, 2.83, 2.85], ["Al", 0.03, 2.83, -2.87], ["Al", 0.05, -2.87, 2.84], ["Al", -0.04, -2.87, -2.86], ["Ga", -2.88, 2.85, 0.03], ["Ga", -2.87, 0.02, 2.87], ["Ga", 2.9, 2.85, -0.05], ["Ga", 2.89, -0.08, 2.87], ["Ga", 2.88, 0.02, -2.88], ["Ga", -2.87, -2.91, -0.06], ["Ga", -2.88, -0.08, -2.89], ["Ga", 2.88, -2.9, 0.05]], "+1": [["As", 1.48, 1.45, 1.42], ["As", -1.48, 1.44, -1.43], ["As", 1.46, -1.47, -1.43], ["As", -1.47, -1.48, 1.42], ["Al", -0.01, 2.84, 2.84], ["Al", 0.01, 2.84, -2.85], ["Al", 0.03, -2.86, 2.84], ["Al", -0.03, -2.86, -2.85], ["Ga", -2.87, 0.01, 2.86], ["Ga", 2.87, -0.04, 2.85], ["Ga", 2.87, 0.01, -2.87], ["Ga", -2.88, -0.04, -2.87], ["Ga", -2.89, 2.87, 0.02], ["Ga", 2.88, -2.89, 0.02], ["Ga", 2.9, 2.87, -0.04], ["Ga", -2.88, -2.9, -0.03]], "0": [["As", 1.47, 1.46, 1.47], ["As", -1.46, 1.46, -1.47], ["As", 1.47, -1.47, -1.46], ["As", -1.46, -1.48, 1.46], ["Al", 0.01, -2.86, 2.85], ["Ga", -2.86, -0.01, 2.85], ["Al", -0.01, -2.86, -2.86], ["Al", 0.01, 2.86, 2.85], ["Al", 0.0, 2.86, -2.86], ["Ga", -2.86, 2.86, 0.0], ["Ga", 2.87, 0.0, -2.86], ["Ga", 2.87, 2.86, 0.0], ["Ga", 2.87, -0.01, 2.85], ["Ga", -2.86, 0.0, -2.87], ["Ga", -2.86, -2.87, 0.0], ["Ga", 2.87, -2.87, 0.0]]}}}, "notes": {"on all the methods": ["Charges from +2 to −4 were calculated, in a supercell of 48 atoms whose images lie 9.8 Å apart. There, at one mean-value k-point, away from Γ, VASP relaxed 56 defect structures with PBEsol, and then, with r²SCAN, the best at each charge that the defect held. A relaxation stops, often at its first step in the second functional, once it is predicted to gain under 4 meV more in the first or 8 meV in the second (16 after its first step), and that gain is counted. One that runs out of steps may have up to 50 meV left. The size correction (after Kumagai and Oba) uses a static permittivity of 12.6. Of the structures in PBEsol, 16 began from random distortions, at charges of +2, +1, 0 and −1. Where PBEsol left other forms near the best there, the lowest few were relaxed in r²SCAN too. Last, seven in PBEsol began from the best structure of a nearby charge. That stage found no clearly lower state that is counted.", "Only the nearest neighbours are listed, so longer bonds may be left out.", "Every value leaves out spin–orbit coupling, which in r²SCAN narrows the host's gap by 0.10 eV (8%). It is strong in the 5d shell of Ta, so any level or spin that involves that shell is less sure.", "The host was relaxed with its symmetry kept. On a coarser k-mesh that both codes took, VASP's gap with the supercell's PAW files differs from our DFT code's in HSE06 by −0.017 eV (−1.0%), and in DD-RSH-CAM by −0.084 eV (−4.5%). The conduction-band bottom is set by our DFT code's gap, so depths below it from VASP's cells would change by as much against VASP's own.", "DD-RSH-CAM's share of exact exchange comes from the electronic permittivity in r²SCAN, and wasn't made self-consistent. Fitted to the screening in the random-phase approximation on r²SCAN's bands, its inverse range is 1.20 Å⁻¹.", "The search can still miss a lower structure. In 91 settled defects of a random sample, twelve further random starting structures at each charge that they held lowered the least energy at some Fermi level by over 0.1 eV in 11, in r²SCAN's first supercell. The median of those falls was 0.4 eV (17% of the gap), and the largest 1.9 eV. Counting unstable charges too, 27 of 424 states fell by over 0.1 eV. This record's values include no such further random structures.", "To scale any error here, 0.1 eV is 6% of this crystal's gap in HSE06. The tests and other runs of ours that the methods' notes cite mostly used earlier builds of the programs."], "on r²SCAN": ["Aligned by the mean electrostatic potential, HSE06's valence-band top lies 0.18 eV below r²SCAN's, and its conduction-band bottom 0.21 eV above r²SCAN's, whose gap is 1.28 eV with the supercell's settings. Unless it is said below, a deep level stays put while those edges move, so its depth changes by that edge's shift.", "With r²SCAN, VASP also relaxed the states that are stable or nearly so in a larger supercell, of 96 atoms whose images lie 13.9 Å apart, and corrected them likewise. That changed their energies by −0.18 eV at +2, −0.16 eV at +1, −0.16 eV at 0 and −0.18 eV at −1. In that cell they and the perfect crystal were last relaxed with four k-points in place of one, which by itself changed their energies by up to 0.09 eV. The results include those changes, while the structures and the relaxation that follows a capture are the first cell's. Any other charge takes the change of the nearest one that was repeated. Counting from the valence-band top, the first cell alone gave (+2/+1) at 0.23 eV; (+1/0) at 0.71 eV. A still larger cell might move the formation energy by up to as much again, either way.", "No negative state was found to be stable in the gap (though the crossing (0/−1) lies only 0.25 eV inside the conduction band).", "At a charge of +2, it has 4 As at 2.48 Å, where Ga had 4 As at 2.46 Å. At a charge of +1, with one unpaired electron and 77% of the atoms' spin on one Ta, it has 4 As at 2.52 Å, where Ga had 4 As at 2.46 Å. At a charge of 0, with two unpaired electrons and 78% of the atoms' spin on one Ta, it has 4 As at 2.54 Å, where Ga had 4 As at 2.46 Å.", "These energies put the crystal 3 meV per atom above its competing phases of other formulas, which is within the functional's error, so it is taken as level with them, which narrows the chemical potentials' range or fixes them.", "At a charge of +1 the defect can capture an electron from the conduction-band bottom, which frees 0.95 eV. The atoms then move, by 1.4 amu^½ Å in mass-weighted distance, and give 0.10 eV to phonons, so the emission peaks at 0.86 eV. Of that relaxation, 0.03 eV is the correction for the cell's size, mostly for the ions' polarisation beyond it. The motion and its forces are only those within the cell. They relax too little within the cell for the phonons' energy to be told from noise, but by a classical estimate the band is 0.17 eV wide at half its height at 300 K. As it came, that energy is 30 meV, for a Huang–Rhys factor of 3.2, which is only for information. The two states' parabolas cross 1.9 eV up, which is the classical barrier to capture without light. Any error in HSE06's gap passes into these energies. This isn't the light of a transition within Ta's own d or f shells, which wasn't calculated. With so little relaxation the barrier can't be told from noise either. In our tests of an earlier version of this method in GaN, emission peaks were 0.15 to 0.9 eV too low, or 4 to 26% of its gap.", "Where Ta has a partly filled d or f shell, its levels are less sure, since r²SCAN misplaces such a shell. That near the valence-band top, and at so high a charge, (+2/+1) may not lie in the gap at all, given the error of the correction for the cell's size.", "With the Fermi level at the valence-band top, the formation energy is 8.78 eV at a charge of −3 and 11.10 eV at −4. By these runs those charges are never stable, and in a larger cell the defect may not keep them.", "The chemical potentials rest on energies at 0 K in r²SCAN, by our DFT code, of the elements, the host and any competing phases, each relaxed within its symmetry and searched for lower magnetic states in small cells. Those phases were picked from lists of known and predicted crystals by earlier calculations and learned potentials' estimates, so one may have been missed. Unmeasured cells that seem to be only the host with a little of the guest weren't counted.", "The formation energy depends only on the difference between the two chemical potentials, and other pairs may give the same."], "on HSE06": ["Our DFT code then relaxed the perfect cell and eight of the defect's structures in HSE06, on the same lattice. The perfect cell's atoms hardly moved. The valence-band top and the gap of 1.67 eV are HSE06's by our DFT code for the crystal's own cell, whose atoms were relaxed likewise, but on a k-mesh and with its symmetry kept. That hardly changed the gap.", "At each structure's end our DFT code searched for a lower electronic state, with the net spin free. The atoms were held in that search, so it can miss a state that is lower only once they have moved. For the states that count it found none more than 0.03 eV lower.", "With r²SCAN, VASP also relaxed the states that are stable or nearly so in a larger supercell, of 96 atoms whose images lie 13.9 Å apart, and corrected them likewise. That changed their energies by −0.18 eV at +2, −0.16 eV at +1, −0.16 eV at 0 and −0.18 eV at −1. In that cell they and the perfect crystal were last relaxed with four k-points in place of one, which by itself changed their energies by up to 0.09 eV. HSE06 wasn't run in that cell, and its energies at those charges are given the same changes. Any other charge takes the change of the nearest one that was repeated.", "As the Fermi level rises through the gap, the defect's charge goes from +2 to +1, then 0. (+2/+1) lies 0.19 eV above the valence-band top and 1.48 eV below the conduction-band bottom. (+1/0) lies 0.72 eV above the valence-band top and 0.95 eV below the conduction-band bottom. No negative state was found to be stable in the gap (though the crossing (0/−1) lies only 0.25 eV inside the conduction band).", "Counting from the valence-band top, the study from r²SCAN's energies, in the same gap, has (+2/+1) at 0.25 eV; (+1/0) at 0.72 eV.", "At a charge of +2, it has 4 As at 2.49 Å, where Ga had 4 As at 2.46 Å. At a charge of +1, with one unpaired electron and 75% of the atoms' spin on one Ta, it has 4 As at 2.50 Å, where Ga had 4 As at 2.46 Å. At a charge of 0, with two unpaired electrons and 71% of the atoms' spin on one Ta, it has 4 As at 2.53 Å, where Ga had 4 As at 2.46 Å.", "The defect's own relaxation in HSE06 gained 0.00 eV at +2, 0.00 eV at +1, 0.00 eV at 0, 0.00 eV at −1, 0.01 eV at −2, 0.01 eV at −3 and 0.01 eV at −4.", "At a charge of +1 the defect can capture an electron from the conduction-band bottom, which frees 0.95 eV. The atoms then move, by 1.3 amu^½ Å in mass-weighted distance, and give 0.10 eV to phonons, so the emission peaks at 0.85 eV. Of that relaxation, 0.03 eV is the correction for the cell's size, mostly for the ions' polarisation beyond it. The motion and its forces are only those within the cell. They relax too little within the cell for the phonons' energy to be told from noise, but by a classical estimate the band is 0.17 eV wide at half its height at 300 K. As it came, that energy is 30 meV, for a Huang–Rhys factor of 3.4, which is only for information. The two states' parabolas cross 1.7 eV up, which is the classical barrier to capture without light. Any error in HSE06's gap passes into these energies. This isn't the light of a transition within Ta's own d or f shells, which wasn't calculated. With so little relaxation the barrier can't be told from noise either. This hybrid's light, as it's calculated here, wasn't checked against measurement.", "Where Ta has a partly filled d or f shell, its levels are less sure, since its starting structures and spins come from semilocal functionals, and a hybrid too can misplace such a shell. That near the valence-band top, and at so high a charge, (+2/+1) may not lie in the gap at all, given the error of the correction for the cell's size."], "on DD-RSH-CAM": ["Our DFT code then relaxed the perfect cell and eight of the defect's structures in DD-RSH-CAM, on the same lattice. The perfect cell's atoms moved by up to 0.01 Å, which gained 0.01 eV, and the defect's structures were given the same moves beforehand. The valence-band top and the gap of 1.89 eV are DD-RSH-CAM's by our DFT code for the crystal's own cell, whose atoms were relaxed likewise, but on a k-mesh and with its symmetry kept. That widened the gap by 0.01 eV. DD-RSH-CAM's share of exact exchange falls from 100% at short range to 9% at long range, which is the inverse of the crystal's electronic permittivity, and is half way between at 0.4 Å.", "At each structure's end our DFT code searched for a lower electronic state, with the net spin free. The atoms were held in that search, so it can miss a state that is lower only once they have moved. For the states that count it found none more than 0.03 eV lower.", "With r²SCAN, VASP also relaxed the states that are stable or nearly so in a larger supercell, of 96 atoms whose images lie 13.9 Å apart, and corrected them likewise. That changed their energies by −0.18 eV at +2, −0.16 eV at +1, −0.16 eV at 0 and −0.18 eV at −1. In that cell they and the perfect crystal were last relaxed with four k-points in place of one, which by itself changed their energies by up to 0.09 eV. DD-RSH-CAM wasn't run in that cell, and its energies at those charges are given the same changes. Any other charge takes the change of the nearest one that was repeated.", "As the Fermi level rises through the gap, the defect's charge goes from +2 to +1, then 0. (+2/+1) lies 0.22 eV above the valence-band top and 1.67 eV below the conduction-band bottom. (+1/0) lies 0.72 eV above the valence-band top and 1.17 eV below the conduction-band bottom. No negative state was found to be stable in the gap (though the crossing (0/−1) lies only 0.06 eV inside the conduction band).", "Counting from the valence-band top, the study from r²SCAN's energies, in HSE06's gap of 1.7 eV, has (+2/+1) at 0.25 eV; (+1/0) at 0.72 eV. That puts (+2/+1) 1.42 eV and (+1/0) 0.95 eV below HSE06's conduction-band bottom.", "At a charge of +2, it has 4 As at 2.48 Å, where Ga had 4 As at 2.46 Å. At a charge of +1, with one unpaired electron and 75% of the atoms' spin on one Ta, it has 4 As at 2.50 Å, where Ga had 4 As at 2.46 Å. At a charge of 0, with two unpaired electrons and 71% of the atoms' spin on one Ta, it has 4 As at 2.52 Å, where Ga had 4 As at 2.46 Å.", "The defect's own relaxation in DD-RSH-CAM gained 0.00 eV at +2, 0.01 eV at +1, 0.01 eV at 0, 0.01 eV at −1, 0.02 eV at −2, 0.03 eV at −3 and 0.03 eV at −4.", "At a charge of +1 the defect can capture an electron from the conduction-band bottom, which frees 1.17 eV. The atoms then move, by 1.4 amu^½ Å in mass-weighted distance, and give 0.11 eV to phonons, so the emission peaks at 1.06 eV. Of that relaxation, 0.03 eV is the correction for the cell's size, mostly for the ions' polarisation beyond it. The motion and its forces are only those within the cell. By the forces that set off that motion, the phonons' mean energy is 30 meV, and so the Huang–Rhys factor is 3.6. That makes the band 0.14 eV wide at half its height in the cold, and 0.19 eV at 300 K. The two states' parabolas cross 2.6 eV up, which is the classical barrier to capture without light. Any error in DD-RSH-CAM's gap passes into these energies. Stiff modes rule the phonons' mean energy, so the Huang–Rhys factor is a lower bound. This isn't the light of a transition within Ta's own d or f shells, which wasn't calculated. This hybrid's light, as it's calculated here, wasn't checked against measurement.", "Where Ta has a partly filled d or f shell, its levels are less sure, since its starting structures and spins come from semilocal functionals, and a hybrid too can misplace such a shell. That near the valence-band top, and at so high a charge, (+2/+1) may not lie in the gap at all, given the error of the correction for the cell's size."]}, "run_times": ["HSE06 single point, with a search for lower states, in our DFT code, 2 runs (48 atoms): 113 to 733 s each on 8 vCPUs (AMD EPYC, Intel Xeon).", "HSE06 relaxation, with a search for lower states, in our DFT code, 9 runs (48 atoms): 70 to 1,031 s each on 8 vCPUs (AMD EPYC, Intel Xeon).", "HSE06 band edges of the host in our DFT code (8 atoms): 5 s on 16 vCPUs (AMD EPYC).", "HSE06 relaxation of the host's own cell in our DFT code (8 atoms): 14 s on 8 vCPUs (AMD EPYC).", "HSE06 band edges of the host in our DFT code (8 atoms): 12 s on 8 vCPUs (AMD EPYC).", "DD-RSH-CAM single point, with a search for lower states, in our DFT code, 2 runs (48 atoms): 141 to 580 s each on 8 vCPUs (AMD EPYC, Intel Xeon).", "DD-RSH-CAM relaxation, with a search for lower states, in our DFT code, 9 runs (48 atoms): 105 to 1,537 s each on 8 vCPUs (AMD EPYC, Intel Xeon).", "DD-RSH-CAM band edges of the host in our DFT code (8 atoms): 8 s on 16 vCPUs (AMD EPYC).", "DD-RSH-CAM relaxation of the host's own cell in our DFT code (8 atoms): 29 s on 8 vCPUs (Intel Xeon).", "DD-RSH-CAM band edges of the host in our DFT code (8 atoms): 76 s on 8 vCPUs (Intel Xeon).", "HSE06 single point of a reference in our DFT code, 2 runs (1 to 4 atoms): 13 to 23 s each on 8 vCPUs (AMD EPYC).", "r²SCAN single point, with a search for lower states, in our DFT code, 4 runs (48 atoms): 27 to 106 s each on 8 vCPUs (AMD EPYC, Intel Xeon).", "r²SCAN single point of a reference in our DFT code, 2 runs (1 to 4 atoms): 4 s each on 8 vCPUs (AMD EPYC).", "G₀W₀ of the host in our DFT code (8 atoms): 9 s on 16 vCPUs (AMD EPYC).", "G₀W₀ of a doped supercell in our DFT code (48 atoms): 54 s on 16 vCPUs (AMD EPYC)."]}